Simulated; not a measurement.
{"formula": "ScAl3", "space_group": "P6_3/mmc", "property": "Bader charges", "method": {"name": "r²SCAN, with Bader's analysis of the density", "program": "our DFT code", "known_error": "In our tests on over 100 crystals, our DFT code's and VASP's mean charges of an element differed by 0.01 e in the median, and by about 0.3 e at most, in perchlorates, where our DFT code's match a calculation with all the electrons."}, "notes": ["A Bader charge is not an oxidation state: in a salt it's usually smaller, and in an alloy it also counts how the atoms share the space.", "Our own script averages the atoms' charges, and gives any maximum of the density on a bond between two like atoms of a non-metal or metalloid to those atoms.", "Electrons between the atoms, as in an electride, count as an atom's unless the density has a maximum there."], "structure": {"cell": {"a": 5.849, "c": 4.645}, "sites": [["Sc", "2c", "1/3", "2/3", 0.25], ["Al", "6h", 0.8425, 0.685, 0.25]], "relaxed_in": "r²SCAN", "starting_structure": "a calculated one from the Alexandria database"}, "values": {"mean_charges_e": {"Sc": 1.31, "Al": -0.44}, "mean_basin_volumes_Å3": {"Sc": 11.8, "Al": 19.0}}, "ground_state": {"method": "r²SCAN", "program": "our DFT code", "energy_above_hull_meV_per_atom": 51, "magnetic_order": "none"}, "notes_on_the_results": {"notes": ["The remaining notes are on the crystal's structure and ground state.", "The crystal lies 51 meV per atom above another structure of this formula, one from the Materials Project in space group Pm-3m."]}, "run_times": {"this_property": ["Our DFT code, r²SCAN single point with Bader charges (8 atoms, 891 k-points): 10 s on 4 vCPUs (AMD EPYC)."]}}